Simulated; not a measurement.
{"formula": "La4AuPS2", "space_group": "P2/m", "property": "relaxed structure and formation energy", "method": {"name": "r²SCAN+rVV10", "program": "dft"}, "notes": ["A learned potential took the relaxation's first steps, and DFT finished it. No distortion of lower symmetry was looked for, except any that an order of spins or orbitals brings, so the crystal may be unstable against one.", "The values with spin–orbit coupling rest on a further run, with no atom moved. All the others leave it out.", "The hull is built from a list of measured and predicted phases of these elements, in the same method. Most of those were relaxed by a learned potential and then loosely by DFT, which in a few left the potential's cell as it was.", "In our tests the cohesive energies of 22 transition metals missed by 0.4 eV per atom on average, and a compound carries its elements' errors in proportion.", "The states at the Fermi level are averaged over about 0.1 eV.", "A label such as La1 counts that element's sites, in the structure's order.", "Our list of phases has no other structure of this formula, so none was compared."], "values": {"formation_energy_eV_per_atom": -1.85, "energy_above_hull_meV_per_atom": 90, "cohesive_energy_eV_per_atom": 5.65, "band_gap_eV": 0.0, "states_at_fermi_level_per_eV_per_atom": 0.66, "unenhanced_sommerfeld_coefficient_mJ_per_K2_per_mol_of_atoms": 1.56, "density_g_per_cm3": 6.53, "volume_Å3_per_atom": 26.95, "magnetic_order": "none", "formation_energy_with_spin_orbit_eV_per_atom": -1.858, "band_gap_with_spin_orbit_eV": 0.0, "states_at_fermi_level_with_spin_orbit_per_eV_per_atom": 0.67, "dimensions_of_bonding": 3, "is_polar": false, "nearest_neighbours_Å": {"La–S": 2.93, "La–P": 2.98, "La–Au": 3.06}, "neighbours": {"La1": "3 S (1 at 2.93 and 2 at 3.02 Å), 2 P at 2.98 Å and 1 Au at 3.06 Å", "La2": "3 S (2 at 2.94 and 1 at 3.01 Å), 1 P at 2.98 Å and 2 Au at 3.07 Å [LaS₃P, with angles of 91, 92 and 177°]", "Au": "6 La (2 at 3.06 and 4 at 3.07 Å) [octahedron, angles 87 to 93°]", "P": "6 La at 2.98 Å", "S1": "6 La (2 at 3.01 and 4 at 3.02 Å)", "S2": "6 La (2 at 2.93 and 4 at 2.94 Å)"}, "lowest_mixture_of_other_formulas": [{"formula": "La3PS2", "space_group": "Immm", "share_of_atoms": 0.75, "formation_energy_eV_per_atom": -2.296, "structure_is_from": "Alexandria"}, {"formula": "LaAu", "space_group": "Cmcm", "share_of_atoms": 0.25, "formation_energy_eV_per_atom": -0.87, "structure_is_from": "the Materials Project"}], "energy_above_that_mixture_meV_per_atom": 90}, "structure": {"cell": {"a": 7.346, "b": 4.212, "c": 7.369, "beta": 108.94}, "sites": [["La", "2m", 0.2523, 0, 0.7419], ["La", "2n", 0.2595, 0.5, 0.2614], ["Au", "1a", 0, 0, 0], ["P", "1f", 0, 0.5, 0.5], ["S", "1e", 0.5, 0.5, 0], ["S", "1g", 0.5, 0, 0.5]], "relaxed_in": "r²SCAN+rVV10", "before_relaxation": {"source": "a calculated one from the Alexandria database", "space_group": "P2/m", "cell": {"a": 7.354, "b": 4.225, "c": 7.397, "beta": 108.92}, "sites": [["La", "2m", 0.2537, 0, 0.7406], ["La", "2n", 0.2621, 0.5, 0.2651], ["Au", "1a", 0, 0, 0], ["P", "1f", 0, 0.5, 0.5], ["S", "1e", 0.5, 0.5, 0], ["S", "1g", 0.5, 0, 0.5]]}}, "notes_on_the_results": {"notes": ["Through its 2 P and 3 S, La1 shares edges with 8 La, and corners with 9 La (La–P/S–La 92 to 180°). Through its 1 P and 3 S, La2 shares edges with 5 La, and corners with 10 La (La–S/P–La 92 to 180°). That count leaves out Au.", "The formation energy is relative to double hcp La, fcc Au, black P (measured enthalpies usually start from red P or else from white P, which lies higher) and orthorhombic S₈.", "No lower state came from starting with parallel or opposed spins. The first, coarse run had moments, which died in the relaxation."], "on_the_method": {"known_error": "On compounds with a large volume per atom in our tests, it missed measured formation enthalpies by 0.06 eV per atom and volumes by 1.7% on average. Its competing phases and elements may have used any of our builds. Put on one zero, their energies agreed within 0.13 meV per atom in nine of ten, but about one magnetic run in fifty ended in another state."}}, "run_times": {"relaxation_and_ground_state": ["The learned potential PET-MAD, first guess at the structure, which DFT may not use (8 atoms): 13 s on 4 vCPUs (AMD EPYC).", "r²SCAN+rVV10 single point, 3 runs (8 atoms): from 22 s (144 k-points, light settings) to 35 s (48 k-points, spin-polarised) on 4 vCPUs (Intel Xeon), summing to 83 s.", "r²SCAN+rVV10 single point, 9 runs: from 8 s (8 atoms, 144 k-points, spin-polarised, light settings) to 31 s (16 atoms, 72 k-points, spin-polarised, light settings) on 16 vCPUs, summing to 2.5 min.", "r²SCAN+rVV10 relaxation, 2 runs (8 atoms, 200 k-points, spin-polarised, 6 steps): 39 to 67 s each on 16 vCPUs (Intel Xeon).", "r²SCAN+rVV10 single point with band energies (8 atoms, 240 k-points, bands at 299 k-points): 17 s on 16 vCPUs (Intel Xeon).", "r²SCAN+rVV10 single point with density of states (8 atoms, 96 k-points, 768-point k-mesh for the density of states): 17 s on 16 vCPUs (Intel Xeon).", "r²SCAN+rVV10+SOC single point with density of states (8 atoms, 96 k-points, 768-point k-mesh for the density of states): 48 s on 16 vCPUs (Intel Xeon).", "Together these used 97 vCPU-minutes."]}}